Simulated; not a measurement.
{"formula": "Sc4AuCSb", "space_group": "Cmcm", "property": "relaxed structure and formation energy", "method": {"name": "r²SCAN", "program": "our DFT code", "known_error": "On alloys and other crystals with few anions or none in our tests, it missed measured formation enthalpies by 0.05 eV per atom and volumes by 1.5% on average. Its competing phases and elements may have used any of our builds. Put on one zero, their energies agreed within 0.13 meV per atom in nine of ten, but about one magnetic run in fifty ended in another state."}, "notes": ["A learned potential took the relaxation's first steps, and DFT finished it. No distortion of lower symmetry was looked for, except any that an order of spins or orbitals brings, so the crystal may be unstable against one.", "The values with spin–orbit coupling rest on a further run, with no atom moved. All the others leave it out. In our tests on six compounds, our DFT code and VASP differed by 0.01 eV per atom on average in the coupling's effect on the formation energy.", "The hull is built from a list of measured and predicted phases of these elements, in the same method. Most of those were relaxed by a learned potential and then loosely by DFT, which in a few left the potential's cell as it was.", "In our tests the cohesive energies of 22 transition metals missed by 0.4 eV per atom on average, and a compound carries its elements' errors in proportion.", "The states at the Fermi level are averaged over about 0.1 eV.", "A label such as Sc1 counts that element's sites, in the structure's order.", "Our list of phases has no other structure of this formula, so none was compared."], "structure": {"cell": {"a": 6.32, "b": 14.214, "c": 6.273}, "sites": [["Sc", "4c", 0, 0.0803, 0.25], ["Sc", "4c", 0, 0.4054, 0.25], ["Sc", "8d", 0.25, 0.25, 0], ["Au", "4c", 0, 0.8848, 0.25], ["C", "4c", 0, 0.2478, 0.25], ["Sb", "4c", 0, 0.6087, 0.25]], "relaxed_in": "r²SCAN", "before_relaxation": {"source": "a calculated one from the Alexandria database", "space_group": "Cmcm", "cell": {"a": 6.345, "b": 14.301, "c": 6.295}, "sites": [["Sc", "4c", 0, 0.0817, 0.25], ["Sc", "4c", 0, 0.4054, 0.25], ["Sc", "8d", 0.25, 0.25, 0], ["Au", "4c", 0, 0.8854, 0.25], ["C", "4c", 0, 0.248, 0.25], ["Sb", "4c", 0, 0.6085, 0.25]]}}, "values": {"formation_energy_eV_per_atom": -0.856, "energy_above_hull_meV_per_atom": 35, "cohesive_energy_eV_per_atom": 5.1, "band_gap_eV": 0.0, "states_at_fermi_level_per_eV_per_atom": 0.47, "unenhanced_sommerfeld_coefficient_mJ_per_K2_per_mol_of_atoms": 1.11, "density_g_per_cm3": 6.02, "volume_Å3_per_atom": 20.13, "magnetic_order": "none", "formation_energy_with_spin_orbit_eV_per_atom": -0.87, "band_gap_with_spin_orbit_eV": 0.0, "states_at_fermi_level_with_spin_orbit_per_eV_per_atom": 0.47, "dimensions_of_bonding": 3, "is_polar": false, "nearest_neighbours_Å": {"Sc–C": 2.23, "Sc–Au": 2.78, "Sc–Sb": 2.89}, "neighbours": {"Sc1": "1 C at 2.38 Å, 3 Au (1 at 2.78 and 2 at 3.18 Å), 2 Sb at 3.19 Å and 4 Sc at 3.28 Å", "Sc2": "1 C at 2.24 Å, 3 Sb (1 at 2.89 and 2 at 3.14 Å), 4 Sc at 3.14 Å and 2 Au at 3.17 Å", "Sc3": "2 C at 2.23 Å (180° apart), 2 Au at 2.94 Å, 2 Sb at 3.00 Å and 8 Sc (4 at 3.14, 2 at 3.16 and 2 at 3.28 Å)", "Au": "9 Sc at 2.78 to 3.18 Å", "C": "6 Sc (4 at 2.23, 1 at 2.24 and 1 at 2.38 Å) [CSc₆ octahedron]", "Sb": "9 Sc at 2.89 to 3.19 Å"}, "shortest_distances_of_other_pairs_Å": {"Au–Sb": 3.92}, "lowest_mixture_of_other_formulas": [{"formula": "Sc4CSb2", "space_group": "I4/mmm", "share_of_atoms": 0.5, "formation_energy_eV_per_atom": -0.993, "structure_is_from": "OQMD"}, {"formula": "Sc3AuC", "space_group": "Pnma", "share_of_atoms": 0.357, "formation_energy_eV_per_atom": -0.76, "structure_is_from": "OQMD"}, {"formula": "ScAu", "space_group": "Cmcm", "share_of_atoms": 0.143, "formation_energy_eV_per_atom": -0.86, "structure_is_by_analogy": true}], "energy_above_that_mixture_meV_per_atom": 35}, "notes_on_the_results": {"notes": ["The formation energy is relative to hcp Sc (ferromagnetic in r²SCAN, unlike the real metal; the moments lower that metal by about 40 meV per Sc atom), fcc Au, graphite and rhombohedral Sb.", "The ScAu in the mixture lies 5 meV per atom below a measured form, which is in space group Pm-3m (COD 1510291).", "No lower state came from starting with parallel or opposed spins."]}, "run_times": {"relaxation_and_ground_state": ["The learned potential PET-MAD, first guess at the structure, which DFT may not use (14 atoms): 16 s on 4 vCPUs (AMD EPYC).", "Our DFT code, r²SCAN single point, 6 runs (14 atoms): from 12 s (120 k-points, light settings) to 29 s (120 k-points, spin-polarised, light settings) on 4 vCPUs (AMD EPYC), summing to 2.2 min.", "Our DFT code, r²SCAN single point, 5 runs: from 15 s (14 atoms, 320 k-points) to 23 s (28 atoms, 60 k-points, spin-polarised, light settings) on 16 vCPUs, summing to 1.7 min.", "Our DFT code, r²SCAN relaxation (14 atoms, 144 k-points, 5 steps): 12 s on 16 vCPUs (AMD EPYC).", "Our DFT code, r²SCAN single point with band energies (14 atoms, 160 k-points, bands at 166 k-points): 23 s on 16 vCPUs (AMD EPYC).", "Our DFT code, r²SCAN single point with density of states (14 atoms, 90 k-points, 720-point k-mesh for the density of states): 15 s on 16 vCPUs (AMD EPYC).", "Our DFT code, r²SCAN+SOC single point with density of states (14 atoms, 90 k-points, 720-point k-mesh for the density of states): 42 s on 16 vCPUs (AMD EPYC).", "Together these used 62 vCPU-minutes."]}}